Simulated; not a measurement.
{"formula": "LiAg3Ru2O6", "space_group": "C2/m", "property": "orbital make-up of the electronic states", "method": {"name": "r²SCAN, with Löwdin's projections of the states", "program": "our DFT code", "known_error": "In our tests on 61 crystals, our DFT code and VASP agreed within 0.05 eV on a centre and 1 point on a share nine times in ten, but another choice of orbitals often changes a share by 10 to 60% of itself, and typically moves a centre by 0.1 eV, or by 0.3 for an early metal's d and 0.7 for a metal's p."}, "notes": ["Our DFT code projects the states on free atoms' orbitals, made orthogonal by Löwdin's method, and our own script averages over energy, so counts and shares are approximate.", "A shell's centre is the mean energy of the middle 80% of its filled states, over all its element's atoms, and its marks are the means around their 10% and 90% points. Its count includes its share of the bonds, so a formally empty shell has one too.", "What a shell has below the lowest energy that is counted, as in the 2s bands of N, O and F, is left out, so its count can be short.", "Energies are from the Fermi level, and states are counted down to −12 eV. A shell may have gaps between its marks, so its centre is a mean and needn't be a level. Weight in a distant band can pull a mark far out, and the centre too.", "Densities of states are of both spins, and are converged to about 5%, except beside narrow peaks and in dips. Those at the Fermi level are averaged over about 0.1 eV, so beside a steep edge they take in its tail.", "The rest of the states lies in shells that aren't named, such as most elements' outer s, or in no orbital, as between the atoms. Most metals' empty p shells aren't projected on, so their neighbours' counts and shares take in part of that weight.", "The remaining notes are on the crystal's structure and ground state.", "Without a U, r²SCAN can turn an insulating oxide or halide with moments into a metal.", "r²SCAN can give a metal moments that are too large, or that the real one lacks, and can choose the wrong order."], "caution": "The crystal's structure or ground state is in some doubt; see the notes after the results.", "structure": {"cell": {"a": 5.174, "b": 8.957, "c": 6.569, "beta": 105.13}, "sites": [["Li", "2a", 0, 0, 0], ["Ag", "2d", 0, 0.5, 0.5], ["Ag", "4h", 0, 0.1682, 0.5], ["Ru", "4g", 0, 0.3331, 0], ["O", "4i", 0.4059, 0, 0.1684], ["O", "8j", 0.1187, 0.1742, 0.8318]], "relaxed_in": "r²SCAN", "starting_structure": "a measured one from the Crystallography Open Database"}, "values": {"filled_shells": {"Ag 4d": {"electrons_per_atom": 9.7, "centre_eV": -4.24, "lower_mark_eV": -5.9, "upper_mark_eV": -2.7}, "Ru 4d": {"electrons_per_atom": 5.9, "centre_eV": -4.03, "lower_mark_eV": -7.4, "upper_mark_eV": -0.7}, "O 2p": {"electrons_per_atom": 4.9, "centre_eV": -4.84, "lower_mark_eV": -7.3, "upper_mark_eV": -2.0}}, "states_at_the_fermi_level_per_eV_per_atom": 0.11, "mean_states_per_eV_per_atom_in_ranges_from_the_fermi_level": {"−1.5 to 0 eV": 0.35, "−0.3 to 0 eV": 0.081, "0 to 0.3 eV": 0.24, "0 to 1.5 eV": 0.25}, "shares_at_the_fermi_level_percent": {"Ru 4d": 71, "O 2p": 18, "Ag 4d": 2, "the rest": 10}, "states_at_the_fermi_level_per_eV_per_atom_of_its_element": {"Ag 4d": 0.009, "Ru 4d": 0.49, "O 2p": 0.041}}, "ground_state": {"method": "r²SCAN", "program": "our DFT code", "energy_above_hull_meV_per_atom": 0, "magnetic_order": "ferromagnetic", "kind_of_order_is_decided_in_this_method": false}, "notes_on_the_results": {"notes": ["Within 1.5 eV of the Fermi level the density of states, per eV and atom and averaged over about 0.1 eV, is highest (0.64) at −1.05 eV. Within 1.5 eV of the Fermi level it is lowest (0.038) at +1.00 eV.", "The remaining notes are on the crystal's structure and ground state.", "The magnetic order is undecided, since the lowest states are too close to rank with confidence.", "The ground state leaves out spin–orbit coupling, which is strong on Ru, and can change or remove the moments, and with them the order and any gap."]}, "run_times": {"this_property": ["Our DFT code, r²SCAN single point with density of states (12 atoms, 384 k-points, 2,475-point k-mesh for the density of states, spin-polarised): 87 s on 16 vCPUs (AMD EPYC)."]}}